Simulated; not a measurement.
{"formula": "Zn(NO3)2", "space_group": "R3", "property": "effective masses", "method": {"name": "r²SCAN+rVV10 without spin–orbit coupling or phonons, as the bare bands' conductivity masses, averaged over each edge's carriers at 300 K", "program": "The DFT code and BoltzTraP2 26.3.1"}, "notes": ["A carrier's mass is the harmonic mean over directions.", "The distance to the next band is the least at one k-point, among the states within 0.1 eV of the edge.", "Values are capped at 50 mₑ. A heavier mass is only rough, and the interpolation's noise can make it far too light.", "Coordinates of k are in the reciprocal axes of the conventional cell.", "The remaining notes are on the crystal's structure and ground state.", "The gap of an oxide of Zn, Cd, In or tetravalent Sn in r²SCAN+rVV10 is often half the real one."], "caution": "Some of these results are doubtful; see the notes after them.", "structure": {"cell": {"a": 4.59, "c": 15.607}, "sites": [["Zn", "3a", 0, 0, 0], ["N", "3a", 0, 0, 0.251], ["N", "3a", 0, 0, 0.4169], ["O", "9b", 0.0621, 0.6703, 0.9181], ["O", "9b", 0.0622, 0.3916, 0.083]], "relaxed_in": "r²SCAN+rVV10", "starting_structure": "a calculated one from the Alexandria database"}, "values": {"electron_mass_mₑ": 1.3, "electron_masses_by_direction_mₑ": {"in the ab plane": 0.84, "along c": "over 50"}, "electron_density_of_states_mass_mₑ": 2.8, "effective_density_of_conduction_states_at_300_K_per_cm3": 1.2e+20, "conduction_bottom_at": "Γ", "distance_to_the_next_conduction_band_eV": 1.58, "hole_mass_mₑ": 3.6, "hole_masses_by_direction_mₑ": {"in the ab plane": 2.4, "along c": "over 50"}, "hole_density_of_states_mass_mₑ": 12, "effective_density_of_valence_states_at_300_K_per_cm3": 1e+21, "valence_top_at": "near k = (0.67, −0.35, 0.38)", "distance_to_the_next_valence_band_eV": 0.39}, "ground_state": {"method": "r²SCAN+rVV10", "program": "dft", "energy_above_hull_meV_per_atom": 67, "magnetic_order": "none"}, "notes_on_the_results": {"notes": ["Electrons, whose edge lies at Γ: 0.84 mₑ in the ab plane and 120 along c, with a harmonic mean of 1.26. Their density-of-states mass, with all bands and valleys, is 2.77 mₑ. At the edge's own wavevector, the next band lies 1.94 eV higher. Among the states within 0.1 eV of the edge, that vertical distance falls to about 1.58 eV.", "Holes, whose edge lies at a point near k = (0.67, −0.35, 0.38): 2.42 mₑ in the ab plane and 270 along c, with a harmonic mean of 3.61. Their density-of-states mass, with all bands and valleys, is 11.9 mₑ. At the edge's own wavevector, the next band lies 0.43 eV lower. Among the states within 0.1 eV of the edge, that vertical distance falls to about 0.39 eV.", "The gap of these bands, 2.07 eV, is well under HSE06's with spin–orbit coupling, 3.52, so their edges may be other states than the real ones, or have other shapes.", "The remaining notes are on the crystal's structure and ground state.", "The crystal lies 67 meV per atom above another structure of this formula, one built by analogy with a form of CoN₂O₆, in space group R-3."], "on_the_method": {"known_error": "We have no test on bands as narrow as its holes', whose masses depend strongly on the functional, and whose real carriers often hop as small polarons."}}, "run_times": {"this_property": ["r²SCAN+rVV10 single point with band energies, 2 runs (9 atoms, 100 k-points): 4 s (bands at 1 k-point) and 8 s (bands at 114 k-points) on 4 vCPUs (Intel Xeon).", "r²SCAN+rVV10 single point with band energies, 4 runs (9 atoms, 100 k-points): from 6 s (bands at 300 k-points) to 9 s (bands at 320 k-points) on 16 vCPUs (AMD EPYC), summing to 30 s.", "BoltzTraP2, band interpolation and Boltzmann transport (9 atoms, 3 bands, 632 irreducible k-points): 9 s on 4 vCPUs (Intel Xeon).", "Together these used 9.4 vCPU-minutes."]}}